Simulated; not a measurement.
{"formula": "CuMgGeO4", "space_group": "Imma", "property": "orbital make-up of the electronic states", "method": {"name": "r²SCAN+U (U = 3 eV on Cu), with Löwdin's projections of the states", "program": "our DFT code", "known_error": "In our tests on eleven compounds of Cr to Ni, VASP's U, which acts on other orbitals than our DFT code's, gave the d states 1 to 9 points more of the valence edge, in one made the lowest empty state another band's, and moved the d states' centre up by up to 0.4 eV and the anion's p down by up to 0.6 in the five where those were compared, while another choice of orbitals often changes a share by 10 to 60% of itself."}, "notes": ["Our DFT code projects the states on free atoms' orbitals, made orthogonal by Löwdin's method, and our own script averages over energy, so counts and shares are approximate.", "A shell's centre is the mean energy of the middle 80% of its filled states, over all its element's atoms, and its marks are the means around their 10% and 90% points. Its count includes its share of the bonds, so a formally empty shell has one too.", "What a shell has below the lowest energy that is counted, as in the 2s bands of N, O and F, is left out, so its count can be short.", "Energies are from the valence-band top, and states are counted down to −12 eV, or −17 for Ge 4s. A shell may have gaps between its marks, so its centre is a mean and needn't be a level. Weight in a distant band can pull a mark far out, and the centre too.", "The U lowers the filled states of the shell that it acts on and raises the empty ones, so these figures depend on its size.", "The shares of the highest filled and the lowest empty state are means over any states that are degenerate with them. Those within 0.3 eV can differ, since a flatter band nearby can outweigh that state.", "The rest of the states lies in shells that aren't named, such as most elements' outer s, or in no orbital, as between the atoms. Most metals' empty p shells aren't projected on, so their neighbours' counts and shares take in part of that weight.", "The remaining notes are on the crystal's structure and ground state.", "In our tests on ten oxides and oxychlorides of divalent Cu, the gap in r²SCAN with a U missed measured ones by 0.4 eV on average, and was from 1.0 too narrow to 0.4 too wide.", "r²SCAN+U can choose the wrong magnetic order, or give one to a crystal that really has none."], "caution": "The crystal's structure or ground state is in some doubt; see the notes after the results.", "values": {"filled_shells": {"Cu 3d": {"electrons_per_atom": 9.2, "centre_eV": -3.38, "lower_mark_eV": -5.8, "upper_mark_eV": -1.3}, "Ge 4s": {"electrons_per_atom": 0.6, "centre_eV": -8.2, "lower_mark_eV": -8.9, "upper_mark_eV": -6.2}, "Ge 4p": {"electrons_per_atom": 0.9, "centre_eV": -5.33, "lower_mark_eV": -6.5, "upper_mark_eV": -3.2}, "O 2p": {"electrons_per_atom": 5.2, "centre_eV": -3.48, "lower_mark_eV": -6.5, "upper_mark_eV": -1.2}}, "shares_within_0.3_eV_of_the_valence_band_top_percent": {"O 2p": 66, "Cu 3d": 31, "the rest": 3}, "shares_within_0.3_eV_of_the_conduction_band_bottom_percent": {"Cu 3d": 66, "O 2p": 28, "the rest": 5}, "shares_of_the_highest_filled_state_percent": {"O 2p": 68, "Cu 3d": 30, "the rest": 2}, "shares_of_the_lowest_empty_state_percent": {"Cu 3d": 68, "O 2p": 25, "Ge 4p": 1, "the rest": 6}}, "structure": {"cell": {"a": 5.713, "b": 5.722, "c": 8.909}, "sites": [["Cu", "4c", 0.25, 0.25, 0.25], ["Mg", "4e", 0, 0.25, 0.6459], ["Ge", "4a", 0, 0, 0], ["O", "8h", 0, 0.0179, 0.2131], ["O", "8i", 0.2235, 0.25, 0.9902]], "relaxed_in": "r²SCAN+U (U = 3 eV on Cu)", "starting_structure": "a calculated one from the Alexandria database"}, "ground_state": {"method": "r²SCAN+U", "program": "our DFT code", "energy_above_hull_meV_per_atom": 49, "magnetic_order": "antiferromagnetic", "kind_of_order_is_decided_in_this_method": false}, "notes_on_the_results": {"notes": ["The remaining notes are on the crystal's structure and ground state.", "The magnetic order is undecided, since the lowest states are too close to rank with confidence.", "The gap depends on the order: in r²SCAN+U and on the same k-points, another state, with a net moment of 1.0 μB per formula unit, has a gap that is 0.15 eV narrower.", "The electrons with a U may settle in several states, and this is the lowest that a search found in this cell."]}, "run_times": {"this_property": ["Our DFT code, r²SCAN+U single point with density of states (28 atoms, 5×5×5 k-mesh, 12×12×12 k-mesh for the density of states, spin-polarised): 4.7 min on 16 vCPUs (AMD EPYC)."]}}